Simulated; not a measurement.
{"formula": "PdCu2", "space_group": "C2/m", "property": "optical response and colour of a metal", "method": {"name": "r²SCAN", "program": "dft", "known_error": "In our tests on 21 metals, its reflectance near 633 nm missed the measured one by 4 percentage points in the median, but by 19 to 28 in copper, TiN and AuAl₂, and in an earlier test by 38 in VN."}, "notes": ["The spectrum is that of independent particles, without local fields or spin–orbit coupling. The free electrons' damping isn't calculated, but taken as 0.1 eV. The transitions between bands are smeared by 0.1 eV, and their lifetimes, which would smooth peaks and dips, are left out.", "A reflectance is a flat surface's at normal incidence, and the colour is that of its mirror reflection in daylight. They and ε are means over polarisations. The film is free-standing and has that mean ε, and the sunlight is AM1.5G. The sphere is far smaller than the wavelength, and a value for a range is a mean over photon energy.", "r²SCAN puts the filled d bands of Cu too high, so any transitions from them begin too low, in a true metal by some tenths of an eV.", "The lowest plasmon is taken as the first energy at which ε₁ rises through zero with an ε₂ under 2, or under 5 if that zero is sharp."], "values": {"unscreened_plasma_energy_of_free_electrons_eV": 6.34, "least_unscreened_plasma_energy_over_polarisations_eV": 6.06, "polarisation_of_plasmon_and_onset": "none, as they are those of the mean ε", "lowest_plasmon_eV": null, "interband_onset_eV": null, "reflectance_percent": {"450 nm": 55, "550 nm": 61, "633 nm": 65, "650 nm": 66}, "permittivity_at_633_nm": {"ε1": -10, "ε2": 17}, "interband_ε2": {"0.5 eV": 42, "0.75 eV": 16, "1 eV": 20, "1.25 eV": 23, "1.5 eV": 25, "2 eV": 16, "3 eV": 10, "5 eV": 5.8}, "plasmonic_quality_−ε1/ε2_at_633_nm": 0.58, "colour_CIELAB": {"L*": 83, "a*": 1, "b*": 5, "C*": 6}, "sunlight_absorbed_by_an_opaque_piece_percent": 33, "daylight_through_a_10_nm_film_percent": 28, "width_of_hyperbolic_range_eV": 0.0, "absorption_of_a_small_sphere_in_water_um2_per_um3": {"400 to 700 nm": 20, "700 to 1350 nm": 5.0}, "mean_interband_ε2_from_800_to_2500_nm": 22}, "structure": {"cell": {"a": 8.019, "b": 3.786, "c": 5.195, "beta": 104.9}, "sites": [["Pd", "4i", 0.3396, 0, 0.1765], ["Cu", "2a", 0, 0, 0], ["Cu", "2c", 0, 0, 0.5], ["Cu", "4i", 0.3302, 0, 0.6637]], "relaxed_in": "r²SCAN", "starting_structure": "a calculated one from the Alexandria database"}, "ground_state": {"method": "r²SCAN", "program": "dft", "energy_above_hull_meV_per_atom": 6, "magnetic_order": "none"}, "notes_on_the_results": {"notes": ["The free electrons' plasma energy is 6.34 eV (6.7 at 10° from c, 6.3 at 25° from a and 6.1 along b). The mean ε₁ first rises through zero at 7.59 eV, but with an ε₂ of 2.6 that is too damped to count as a plasmon. With such a loss a zero counts only if its width is under a fifth of its energy, and this one's width is 6.13 eV. The mean ε has no plasmon up to 24 eV.", "Up to 8 eV, the mean ε₂ of the transitions between bands has a local peak of 25 at 1.5 eV. It is already over 1 at 0.3 eV, the lowest energy that is looked at, so no onset is given.", "The absorption of a small sphere of it in water has no strong, clear peak between 0.5 and 5 eV, but rises to 77 μm² per μm³ by 5 eV. The sphere's plasmon needs ε₁ near −3.5 and a small ε₂.", "From 7.38 eV to 7.71 eV, ε₁ is negative for one polarisation and positive for another. But to count as hyperbolic it has to be larger in size than ε₂ in both, and no such range is 0.05 eV wide. Within that stretch it comes nearest at 7.53 eV, where ε is −0.14 + 2.7i along b and 0.12 + 2.6i at 33° from a."]}, "run_times": {"this_property": ["r²SCAN single point with independent-particle optics (6 atoms, 972 k-points, 35 empty bands, k·p interpolation between the k-points): 41 min on 4 vCPUs (AMD EPYC)."]}}